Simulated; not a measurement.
{"molecule": "WOCl4(thf)", "what": "The cross section and rate for the ionisation of tetrachlorooxo(tetrahydrofuran)tungsten by electrons, with its polarisability, in the gas", "formula": "C4H8Cl4O2W", "ligands": {"thf": "tetrahydrofuran"}, "about": "Each species is calculated as one molecule in vacuum, in its lowest form found. Molecules are chosen to fill series, and some have never been made.", "series": ["The ions of WOCl4L (L neutral), in the gas"], "method": {"structure": "The lowest form found of the neutral, a singlet, from starts that the learned potential OrbMol-v2 proposed. It was relaxed in ωB97X-D3(BJ), in PySCF.", "cross_section": "The binary-encounter-Bethe (BEB) model of Kim and Rudd (Phys. Rev. A 50, 3954), a formula with no fitted constant, on the binding and kinetic energies of Hartree–Fock orbitals from PySCF 2.15.1. Those are in def2-TZVP. The level with the largest share (75%) of the orbital that ωB97X-D3(BJ)'s ion lacks is moved to ωB97M-V's vertical ionisation energy, as is any that lies above that, and the others keep Hartree–Fock's energies, which are often too deep. The rates depend strongly on those levels, so they're rougher than the peak. It's the total over all the ions that a collision gives, but leaves out excitation followed by autoionisation. Orbitals of like energies are listed together. Atoms beyond Ne have that basis uncontracted, and SBKJC core potentials, after Huo and Kim (Chem. Phys. Lett. 319, 576). Ionisation from those cores is left out.", "on_G₀W₀'s_levels": "The same sum, on ωB97X-D3(BJ)'s orbitals in that basis, with their binding energies from PySCF's G₀W₀ (density-fitted, by analytic continuation), and with no level moved. Each estimates a band of the photoelectron spectrum, without spin–orbit coupling, though beyond about 20 eV a real band often breaks up into satellites. Levels that DFT puts deeper than 40 eV only keep DFT's energies, and are marked so. A level's make-up is Löwdin's, in the free atoms' orbitals.", "dipole_and_polarisability": "ωB97M-V without its VV10 term, in PySCF, with all electrons in x2c-TZVPPall and diffuse functions. The polarisability is the electronic part alone, from the dipole in small static fields."}, "checks_against_measurements": ["On 1 measured peak cross section of a transition metal's compound, BEB on Hartree–Fock's levels is off by 0.30 Å² (2.0%), but that is too few to judge. BEB on G₀W₀'s levels is off by 9.7%.", "The rates, and the cross sections away from the peak, aren't checked.", "On 23 measured first photoelectron bands of transition metals' compounds (mostly closed shells), G₀W₀ is off by a mean of 0.25 eV (2.6%) and at most 0.7 eV, which passes the limit of 5% that was set beforehand. Their deeper levels aren't checked.", "On 16 measured polarisabilities (of hydrides, halides, three metallocenes and OsO4), ωB97M-V is off by a mean of 0.31 Å³ (3.6%), which passes the limit of 6% that was set beforehand, as do its trends. It had no case like this one, so this counts as unchecked."], "doubts": ["Some of these results are doubtful; see the notes after them."], "vertical_ionisation_energy_eV": {"ωB97M-V": 10.61, "PBE0-D3(BJ)": 10.06, "r²SCAN-D4": 9.67, "B2GP-PLYP-D3(BJ)": 10.65}, "Hartree–Fock_orbitals_[binding_eV,kinetic_eV,electrons]": [[11.6, 26.2, 2, "moved to the ionisation energy"], [12.3, 26.8, 4], [12.5, 24.9, 2], [12.5, 31.4, 4], [12.8, 46.7, 2], [13.1, 26.2, 2], [13.8, 30.7, 2], [14.1, 26.5, 4], [14.1, 38.3, 2], [14.6, 33.9, 2], [15.1, 21.9, 2], [15.1, 46.3, 2], [16.1, 28.3, 4], [16.4, 45.4, 4], [16.7, 41.9, 2], [17.1, 27.8, 2], [17.4, 55.4, 2], [17.6, 42.1, 2], [19.9, 32.3, 2], [20.1, 37.4, 2], [23.0, 37.3, 2], [23.2, 41.4, 2], [28.1, 39.5, 2], [29.4, 16.1, 6], [29.9, 38.6, 2], [30.2, 16.4, 2], [35.3, 82.7, 2], [39.0, 66.5, 2], [59.0, 50.3, 6], [99.5, 37.0, 2], [307.1, 436.0, 8], [561.5, 794.5, 4]], "BEB_cross_section_Å²": {"12 eV": 0.18, "15 eV": 2.2, "20 eV": 8.03, "30 eV": 17.0, "50 eV": 25.1, "70 eV": 27.1, "100 eV": 26.7, "200 eV": 21.5, "500 eV": 12.8, "1000 eV": 7.78}, "its_peak": {"eV": 79, "Å²": 27.2}, "BEB_rate_coefficient_for_Maxwellian_electrons_m³_per_s": {"kT = 2 eV": {"value": 3.1e-16, "with_the_methods'_highest_and_lowest_ionisation_energies": [3.1e-16, 3.9e-16]}, "kT = 3 eV": {"value": 3.4e-15, "with_the_methods'_highest_and_lowest_ionisation_energies": [3.4e-15, 3.8e-15]}, "kT = 5 eV": {"value": 2.7e-14, "with_the_methods'_highest_and_lowest_ionisation_energies": [2.7e-14, 2.9e-14]}, "kT = 10 eV": {"value": 1.7e-13, "with_the_methods'_highest_and_lowest_ionisation_energies": [1.7e-13, 1.7e-13]}}, "on_G₀W₀'s_levels": {"G₀W₀_levels_[binding_eV,kinetic_eV,electrons,make-up]": [[10.6, 26.5, 2, "100% Cl 3p"], [11.0, 50.9, 2, "49% O 2p, 21% Cl 3p"], [11.3, 26.3, 6, "94% Cl 3p"], [11.4, 33.6, 4, "78% Cl 3p"], [11.9, 27.8, 2, "87% Cl 3p"], [12.8, 26.9, 4, "82% Cl 3p"], [12.9, 46.9, 2, "57% C 2p, 27% O 2p"], [13.0, 30.4, 2, "51% C 2p, 42% H 1s"], [13.5, 34.4, 2, "57% C 2p"], [13.5, 46.0, 2, "36% C 2p, 35% O 2p"], [13.7, 22.7, 2, "67% Cl 3p, 29% W 5d"], [14.3, 29.7, 2, "60% Cl 3p, 29% W 5d"], [14.6, 32.4, 2, "47% Cl 3p"], [14.7, 41.3, 2, "36% C 2p, 33% O 2p"], [14.8, 45.5, 4, "45% O 2p, 28% W 5d"], [15.1, 45.6, 2, "29% O 2p, 20% Cl 3p"], [15.7, 30.2, 2, "57% C 2p, 27% H 1s"], [15.9, 42.4, 2, "35% O 2p, 33% C 2p"], [18.0, 29.9, 2, "57% C 2p"], [18.0, 36.5, 2, "36% C 2p, 32% O 2p"], [20.6, 38.6, 2, "31% C 2p, 28% C 2s"], [20.6, 42.4, 2, "33% C 2s, 27% H 1s"], [24.6, 16.3, 6, "92% Cl 3s"], [24.6, 40.6, 2, "51% C 2s"], [25.2, 15.7, 2, "75% Cl 3s"], [25.8, 41.1, 2, "51% C 2s"], [29.1, 83.8, 2, "79% O 2s"], [32.9, 66.1, 2, "59% O 2s"], [52.8, 50.2, 6, "97% W 5p", "DFT's"], [88.6, 37.4, 2, "97% W 5s", "DFT's"], [281.0, 435.5, 8, "99% C 1s", "DFT's"], [524.8, 793.8, 4, "100% O 1s", "DFT's"]], "BEB_cross_section_Å²": {"12 eV": 0.597, "15 eV": 4.03, "20 eV": 11.4, "30 eV": 21.8, "50 eV": 30.3, "70 eV": 32.1, "100 eV": 31.3, "200 eV": 24.8, "500 eV": 14.6, "1000 eV": 8.81}, "its_peak": {"eV": 74, "Å²": 32.2}, "BEB_rate_coefficient_for_Maxwellian_electrons_m³_per_s": {"kT = 2 eV": 5.6e-16, "kT = 3 eV": 5.4e-15, "kT = 5 eV": 3.9e-14, "kT = 10 eV": 2.2e-13}, "agreement": "Its first level, at 10.60 eV, is within 1% of ωB97M-V's vertical ionisation energy without its spin–orbit shift. Its peak is 18% above that on Hartree–Fock's levels, and its rate at kT = 3 eV is 60% above theirs."}, "in_ωB97M-V": {"dipole_moment_D": 5.68, "mean_polarisability_Å³": 23.0}, "atoms_in_ωB97X-D3(BJ)_Å": "W 0.000 0.000 0.000; O -0.249 0.784 -1.446; Cl -0.119 -2.169 -0.772; Cl -2.202 -0.155 0.659; Cl 0.220 1.854 1.353; Cl 2.297 -0.143 -0.101; C 0.238 -2.745 3.731; C 1.102 -1.582 4.220; C 1.489 -0.906 2.914; O 0.345 -1.109 2.040; C -0.558 -2.096 2.610; H -0.416 -3.165 4.508; H 0.870 -3.556 3.336; H 0.508 -0.897 4.848; H 1.983 -1.899 4.795; H 1.666 0.174 2.992; H 2.362 -1.383 2.443; H -0.859 -2.779 1.806; H -1.445 -1.564 2.984", "notes_on_the_results": {"doubts": ["In ωB97M-V, WOCl4(thf)⁺ at the neutral's structure slid away from the electronic state that it started in."]}, "run_times": ["ωB97X-D3(BJ) relaxations of a neutral species, with its vibrations, and its single points in four functionals and with spin–orbit coupling, and its ions at that structure, its Hartree–Fock orbitals and its dipole in small fields, in PySCF (19 atoms): 2,137 s on 16 vCPUs (AMD EPYC).", "ωB97X-D3(BJ) single points of a neutral and its cation, with the neutral's Hartree–Fock orbitals and G0W0 levels, in PySCF (19 atoms): 324 s on 16 vCPUs (AMD EPYC)."]}